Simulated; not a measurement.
{"formula": "CaGa2VO6", "space_group": "C2/c", "property": "effective masses", "method": {"name": "r²SCAN+U without spin–orbit coupling or phonons, as the bare bands' conductivity masses, averaged over each edge's carriers at 300 K", "program": "The DFT code and BoltzTraP2 26.3.1"}, "notes": ["A carrier's mass is the harmonic mean over directions.", "The distance to the next band is the least at one k-point, among the states within 0.1 eV of the edge.", "The moments are held in their order, which a real crystal may have lost at 300 K. Another order, even of nearly the same energy, can halve or double a heavy mass.", "Values are capped at 50 mₑ. A heavier mass is only rough, and the interpolation's noise can make it far too light.", "These masses can depend strongly on the U, and with the same U two codes differed by a quarter in one of our tests. Real carriers in such a crystal may hop as small polarons, which are left out.", "The remaining notes are on the crystal's structure and ground state.", "r²SCAN+U can choose the wrong magnetic order, or give one to a crystal that really has none.", "A U can give moments to a compound with one d electron that really has none, as it does the metal SrVO₃, and VO₂, whose ions really pair."], "caution": "Some of these results are doubtful; see the notes after them.", "values": {"electron_mass_mₑ": 14, "electron_masses_by_direction_mₑ": {"along c": 4.6, "normal to the bc plane": "over 50", "along b": "over 50"}, "electron_density_of_states_mass_mₑ": 16, "effective_density_of_conduction_states_at_300_K_per_cm3": 1.6e+21, "distance_to_the_next_conduction_band_of_its_spin_eV": 0.0, "hole_mass_mₑ": 22, "hole_masses_by_direction_mₑ": {"at 5° from a": 8.3, "at 5° from the normal to the ab plane": "over 50", "along b": "over 50"}, "hole_density_of_states_mass_mₑ": 15, "effective_density_of_valence_states_at_300_K_per_cm3": 1.5e+21, "distance_to_the_next_valence_band_of_its_spin_eV": 0.0}, "structure": {"cell": {"a": 8.958, "b": 10.802, "c": 5.975, "beta": 115.71}, "sites": [["Ca", "4e", 0, 0.1016, 0.25], ["Ga", "8f", 0.1342, 0.4226, 0.1726], ["V", "4e", 0, 0.8031, 0.25], ["O", "8f", 0.1016, 0.2571, 0.0553], ["O", "8f", 0.1206, 0.4402, 0.4748], ["O", "8f", 0.1272, 0.0826, 0.6885]], "relaxed_in": "r²SCAN+U (U = 1 eV on V)", "starting_structure": "a calculated one from the Alexandria database"}, "ground_state": {"method": "r²SCAN+U", "program": "dft", "energy_above_hull_meV_per_atom": 89, "magnetic_order": "antiferromagnetic", "kind_of_order_is_decided_in_this_method": false}, "notes_on_the_results": {"notes": ["Electrons: 4.63 mₑ along c, 470 normal to the bc plane and 1400 along b, with a harmonic mean of 13.7. Their density-of-states mass, with all bands and valleys, is 16.1 mₑ. At the edge's own wavevector, the next band of its spin lies 0.01 eV higher. Among the states within 0.1 eV of the edge, that vertical distance falls to zero.", "Holes: 8.27 mₑ at 5° from a, 84 at 5° from the normal to the ab plane and 370 along b, with a harmonic mean of 22.1. Their density-of-states mass, with all bands and valleys, is 15.1 mₑ. At the edge's own wavevector, the next band of its spin lies 0.09 eV lower. Among the states within 0.1 eV of the edge, that vertical distance falls to zero.", "The gap of these bands, 1.65 eV, is well under HSE06's, 3.29, but HSE06 can overstate the gaps of such compounds, so either may be the nearer.", "The magnetic cell is twice as large as the crystal's primitive cell. That folds the bands, so the next band can be the same one, brought from another wavevector.", "The remaining notes are on the crystal's structure and ground state.", "The magnetic order is undecided, since the lowest states are too close to rank with confidence.", "The gap depends on the order: in r²SCAN+U and on the same k-points, another state, with a net moment of 1.0 μB per formula unit, has a gap that is 0.16 eV narrower."], "on_the_method": {"known_error": "We have no test on magnets or on bands as narrow as its electrons' and holes', whose masses depend strongly on the functional and the U, and whose real carriers often hop as small polarons."}}, "run_times": {"this_property": ["r²SCAN+U single point with band energies, 4 runs (40 atoms, 80 k-points, spin-polarised): from 51 s (bands at 38 k-points) to 3.5 min (bands at 320 k-points) on 16 vCPUs (AMD EPYC), summing to 10 min.", "BoltzTraP2, band interpolation and Boltzmann transport (40 atoms, 8 bands, 195 irreducible k-points): 3 s on 4 vCPUs (AMD EPYC).", "Together these used 2.7 vCPU-hours."]}}